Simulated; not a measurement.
{"formula": "Li3U2PuS6", "space_group": "C2/m", "property": "Bader charges", "method": {"name": "r²SCAN, with Bader's analysis of the density", "program": "our DFT code", "known_error": "In our tests on over 100 crystals, our DFT code's and VASP's mean charges of an element differed by 0.01 e in the median, and by about 0.3 e at most, in perchlorates, where our DFT code's match a calculation with all the electrons."}, "notes": ["A Bader charge is not an oxidation state: in a salt it's usually smaller, and in an alloy it also counts how the atoms share the space.", "Our own script averages the atoms' charges, and gives any maximum of the density on a bond between two like atoms of a non-metal or metalloid to those atoms.", "Electrons between the atoms, as in an electride, count as an atom's unless the density has a maximum there.", "The values leave out spin–orbit coupling.", "The remaining notes are on the crystal's structure and ground state.", "A partly filled 5f shell has several states in r²SCAN, and a calculation can end in one that is up to 0.1 eV per atom above the lowest, with another gap and another ranking of the magnetic orders.", "The ground state's moments on uranium and plutonium are the spins alone, without the orbital moments that spin–orbit coupling brings. The real moments on uranium and plutonium, and their order, may be quite different, or they may vanish.", "r²SCAN puts the filled 5f levels of uranium and plutonium too high and the empty ones too low, which can close a gap, and then makes its magnetic order unreliable.", "r²SCAN can give a metal moments that are too large, or that the real one lacks, and can choose the wrong order."], "caution": "The crystal's structure or ground state is in some doubt; see the notes after the results.", "structure": {"cell": {"a": 6.876, "b": 11.926, "c": 6.657, "beta": 110.02}, "sites": [["Li", "2a", 0, 0, 0], ["Li", "4g", 0, 0.3331, 0], ["U", "4h", 0, 0.1665, 0.5], ["Pu", "2d", 0, 0.5, 0.5], ["S", "4i", 0.2494, 0, 0.7576], ["S", "8j", 0.2465, 0.168, 0.2442]], "relaxed_in": "r²SCAN", "starting_structure": "a calculated one from the Alexandria database"}, "values": {"mean_charges_e": {"Li": 0.91, "U": 1.93, "Pu": 1.68, "S": -1.38}, "mean_basin_volumes_Å3": {"Li": 4.0, "U": 20.5, "Pu": 20.6, "S": 30.5}}, "ground_state": {"method": "r²SCAN", "program": "our DFT code", "energy_above_hull_meV_per_atom": 37, "magnetic_order": "ferromagnetic", "kind_of_order_is_decided_in_this_method": false}, "notes_on_the_results": {"notes": ["The remaining notes are on the crystal's structure and ground state.", "The magnetic order is undecided, since the lowest states are too close to rank with confidence."]}, "run_times": {"this_property": ["Our DFT code, r²SCAN single point with Bader charges (12 atoms, 8×8×8 k-mesh, spin-polarised): 4.0 min on 16 vCPUs (AMD EPYC)."]}}